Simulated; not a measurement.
{"formula": "Na3Mn2SbO6", "space_group": "C2/m", "property": "altermagnetism and spin splitting", "method": {"name": "r²SCAN+U (U = 1.7 eV on Mn)", "program": "dft", "known_error": "Its classing of a given order agreed with a second analysis for all 137 antiferromagnets in our tests, so it is as sure as the calculated order and structure."}, "notes": ["The values leave out spin–orbit coupling.", "The remaining notes are on the crystal's structure and ground state.", "In our tests on oxides of divalent Mn or Ni, the gap in r²SCAN with a U was mostly too narrow, by up to 1.8 eV.", "r²SCAN+U can choose the wrong magnetic order, or give one to a crystal that really has none."], "structure": {"cell": {"a": 5.502, "b": 9.498, "c": 5.689, "beta": 109.13}, "sites": [["Na", "2a", 0, 0, 0], ["Na", "4g", 0, 0.3285, 0], ["Mn", "4h", 0, 0.1663, 0.5], ["Sb", "2d", 0, 0.5, 0.5], ["O", "4i", 0.2651, 0, 0.7063], ["O", "8j", 0.2224, 0.3471, 0.7102]], "relaxed_in": "r²SCAN+U (U = 1.7 eV on Mn)", "starting_structure": "a measured one from the Crystallography Open Database"}, "values": {"is_altermagnet": false, "largest_spin_moment_within_a_sphere_μB": 4.26}, "ground_state": {"method": "r²SCAN+U", "program": "dft", "energy_above_hull_meV_per_atom": 0, "magnetic_order": "antiferromagnetic"}, "notes_on_the_results": {"notes": ["In the calculated order, spins are opposed in all of the Mn–Mn pairs at 3.16 Å and in all at 3.18 Å. The real crystal's pattern can be another.", "It isn't an altermagnet, since an inversion takes one spin's atoms to the other's, which makes the two spins' bands the same at every k-point. None of the orders that were searched is one."]}}